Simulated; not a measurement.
{"formula": "YZrSbO6", "space_group": "P-31c", "property": "Mössbauer parameters", "of": {"nucleus": "121Sb"}, "method": {"name": "r²SCAN", "program": "dft", "known_error": "In our tests its isomer shifts missed 16 measured ones by 0.5 mm/s on average, and its quadrupole couplings missed 83 measured ones of various elements, three of them Sb's, by 10% in the median."}, "notes": ["The parameters are for atoms at rest. Velocities are for the γ ray of 37.13 keV. The coupling is eQVzz, for the ground level's tabulated quadrupole moment Q of −543 mb (Stone, IAEA, INDC(NDS)-0833, 2021).", "The isomer shift is against InSb, from the density at the nucleus by a straight line that is fitted to the measured shifts of 16 sites. In our tests that line put InSb itself at +0.47 mm/s, and not at zero. How well it ranks similar crystals hasn't been tested.", "Spin–orbit coupling is left out, which can move the gradients at and beside Sb. In our tests it moved some heavy elements' by next to nothing, and Bi's in Bi₂Se₃ by over half.", "The remaining notes are on the crystal's structure and ground state.", "The gap in r²SCAN is typically 20 to 30% too narrow, by our tests."], "structure": {"cell": {"a": 5.364, "c": 9.611}, "sites": [["Y", "2b", 0, 0, 0], ["Zr", "2c", "1/3", "2/3", 0.25], ["Sb", "2d", "2/3", "1/3", 0.25], ["O", "12i", 0.0163, 0.3629, 0.6367]], "relaxed_in": "r²SCAN", "starting_structure": "a calculated one from the Alexandria database"}, "values": {"sites": {"Sb": {"isomer_shift_mm_per_s": 8.37, "quadrupole_coupling_mm_per_s": -1.18, "Vzz_1e21_V_per_m2": 2.69, "asymmetry": 0, "Vzz_axis": "along c"}}}, "ground_state": {"method": "r²SCAN", "program": "dft", "energy_above_hull_meV_per_atom": 84, "magnetic_order": "none"}, "notes_on_the_results": {"notes": ["By Löwdin's projections, Sb's valence shell holds 0.97 s and 1.77 p electrons, of which the p orbital along the axis of Vzz holds 0.58 electrons, and the two across it 0.60 each on average. These counts move charge from anions to cations, so they compare only between sites with like neighbours, and to about 0.03 electron. In our tests an imbalance of under 0.2 electron followed the gradient poorly. In a few test crystals an s electron was worth about −19 mm/s of shift, and a p electron +1."]}, "run_times": {"this_property": ["r²SCAN single point with electric field gradients (18 atoms, 196 k-points): 12 s on 4 vCPUs (AMD EPYC).", "r²SCAN single point (18 atoms, 196 k-points): 15 s on 4 vCPUs (AMD EPYC).", "Together these used 1.8 vCPU-minutes."]}}